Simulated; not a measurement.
{"formula": "Rb2LiYCl6", "space_group": "Fm-3m", "property": "band gap", "method": {"name": "HSE06, without phonons or spin–orbit coupling, but for the values that name the coupling", "program": "dft"}, "structure": {"cell": {"a": 10.249}, "sites": [["Rb", "8c", 0.25, 0.25, 0.25], ["Li", "4a", 0, 0, 0], ["Y", "4b", 0.5, 0.5, 0.5], ["Cl", "24e", 0.2455, 0, 0]], "relaxed_in": "r²SCAN+rVV10", "starting_structure": "a calculated one from the Materials Project"}, "values": {"band_gap_eV": 6.35, "gap_type": "direct", "valence_top_at": "Γ", "conduction_bottom_at": "Γ", "least_direct_gap_eV": 6.35, "band_gap_with_spin_orbit_eV": 6.31}, "ground_state": {"method": "r²SCAN+rVV10", "program": "dft", "energy_above_hull_meV_per_atom": 2, "band_gap_eV": 5.44, "magnetic_order": "none"}, "notes_on_the_results": {"notes": ["The gap with spin–orbit coupling is HSE06's, less the 0.04 eV that the coupling takes from the gap in r²SCAN on this structure."], "on_the_method": {"known_error": "In our tests on 19 halides to which it gave over 6 eV, HSE06 was 2 eV narrower than the measured gap on average."}}, "run_times": {"this_property": ["HSE06 single point with band energies (10 atoms, 3×3×3 k-mesh, bands at 3 k-points): 9 s on 16 vCPUs (AMD EPYC).", "r²SCAN single point, 2 runs (10 atoms): 9 s (4×4×4 k-mesh) and 10 s (5×5×5 k-mesh) on 4 vCPUs (Intel Xeon).", "r²SCAN single point with band energies, 2 runs (10 atoms, 4×4×4 k-mesh): 5 s (bands at 2 k-points) and 13 s (bands at 20 k-points) on 4 vCPUs (Intel Xeon).", "r²SCAN+SOC single point with band energies (10 atoms, 4×4×4 k-mesh, with a search for the band edges over many further k-points): 4 s on 16 vCPUs (AMD EPYC).", "Together these used 5.9 vCPU-minutes.", "Of these, the runs added for a study of the band edges with spin–orbit coupling (methods run: r²SCAN, r²SCAN+SOC) used 3.5 vCPU-minutes.", "A calculation may also rest on runs that weren't added for it."]}}